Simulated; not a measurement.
{"formula": "ErCuSn", "space_group": "P6_3/mmc", "property": "electric field gradients and quadrupole couplings", "method": {"name": "r²SCAN", "program": "our DFT code", "known_error": "In our tests on 74 crystals, 83 quadrupole couplings of various elements lay typically 10% from the measured ones, and within 25% four times in five, though small ones can be far off."}, "notes": ["The gradients are for atoms at rest. Vzz is the tensor's principal value of largest size. A coupling is the size of eQVzz/h, for the isotope's tabulated quadrupole moment Q (Stone, IAEA, INDC(NDS)-0833, 2021).", "Spin–orbit coupling is left out, which can move the gradients at and beside Sn. In our tests it moved some heavy elements' by next to nothing, and Bi's in Bi₂Se₃ by over half.", "In our tests on five metals of lanthanides with 4f in the core, each relaxed in both codes, our DFT code's and VASP's gradients at atoms other than the lanthanide and Pt differed by up to a quarter, and small ones and their asymmetries by more.", "Any hyperfine field from the 4f moments of Er is left out.", "The remaining notes are on the crystal's structure and ground state.", "A real form can lie above another if it is made at high pressure or temperature. DFT can also misrank two forms, as r²SCAN puts rutile above anatase, and hcp Co above bcc.", "Er is calculated as trivalent, with its 4f electrons held in the core, so their moment and levels are left out. Its PAW file is pslibrary's, regenerated with an added f projector that was set by agreement with VASP.", "The ground state's values with spin–orbit coupling are our DFT code's without it, plus the changes that VASP finds in r²SCAN, since our DFT code can't add it with our PAW files that hold 4f electrons in the core."], "caution": "Some of these results are doubtful; see the notes after them.", "values": {"sites": {"Er": {"Vzz_1e21_V_per_m2": null}, "Cu": {"Vzz_1e21_V_per_m2": 3.55, "asymmetry": 0.0, "Vzz_axis": "along c", "isotope": "63Cu", "quadrupole_coupling_size_MHz": 18.9, "highest_NQR_line_MHz": 9.43}, "Sn": {"Vzz_1e21_V_per_m2": 4.0, "asymmetry": 0.0}}}, "structure": {"cell": {"a": 4.456, "c": 7.363}, "sites": [["Er", "2a", 0, 0, 0], ["Cu", "2c", "1/3", "2/3", 0.25], ["Sn", "2d", "1/3", "2/3", 0.75]], "relaxed_in": "r²SCAN", "starting_structure": "a calculated one from the Materials Project"}, "ground_state": {"method": "r²SCAN", "program": "our DFT code", "energy_above_hull_meV_per_atom": 80, "magnetic_order_without_4f_moments": "none"}, "notes_on_the_results": {"notes": ["In 10²¹ V/m², Vzz comes out as −4.09 (asymmetry 0.00) at Er. That isn't given as a value, since the 4f electrons are frozen as a round shell, which leaves out their own gradient.", "By Löwdin's projections, Cu's d orbitals hold 9.74 electrons, and dxy + dx²−y² − (dxz + dyz)/2 − dz² is −0.07, with z along the axis of Vzz. These counts move charge from anions to cations, so they compare only between sites with like neighbours, and to about 0.03 electron. A positive imbalance makes Vzz more positive, but uneven p orbitals, which aren't counted, often outweigh it.", "At Sn, a coarser mesh of k-points may change the gradient by up to a quarter, or by 0.04 × 10²¹ V/m² where it is small.", "The remaining notes are on the crystal's structure and ground state.", "The crystal lies 80 meV per atom above another structure of this formula, one built by analogy with a form of ErAuSn, in space group F-43m."]}, "run_times": {"this_property": ["Our DFT code, r²SCAN single point with electric field gradients, 2 runs (6 atoms): 19 s (1,764 k-points) and 33 s (3,564 k-points) on 4 vCPUs (AMD EPYC).", "Our DFT code, r²SCAN single point (6 atoms, 847 k-points): 12 s on 4 vCPUs (AMD EPYC).", "Together these used 4.3 vCPU-minutes."]}}